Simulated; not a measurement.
{"formula": "Ag2Zn3", "space_group": "Immm", "property": "relaxed structure and formation energy", "method": {"name": "r²SCAN", "program": "dft", "known_error": "On alloys and other crystals with few anions or none in our tests, it missed measured formation enthalpies by 0.05 eV per atom and volumes by 1.5% on average. Its competing phases and elements may have used any of our builds. Put on one zero, their energies agreed within 0.13 meV per atom in nine of ten, but about one magnetic run in fifty ended in another state."}, "notes": ["A learned potential took the relaxation's first steps, and DFT finished it. No distortion of lower symmetry was looked for, except any that an order of spins or orbitals brings, so the crystal may be unstable against one.", "The hull is built from a list of measured and predicted phases of these elements, in the same method. Most of those were relaxed by a learned potential and then loosely by DFT, which in a few left the potential's cell as it was.", "In our tests the cohesive energies of 22 transition metals missed by 0.4 eV per atom on average, and a compound carries its elements' errors in proportion.", "The states at the Fermi level are averaged over about 0.1 eV.", "A label such as Zn1 counts that element's sites, in the structure's order.", "The formation energy is relative to fcc Ag and hcp Zn."], "structure": {"cell": {"a": 2.965, "b": 3.651, "c": 14.251}, "sites": [["Ag", "4i", 0, 0, 0.1926], ["Zn", "2a", 0, 0, 0], ["Zn", "4i", 0, 0, 0.4037]], "relaxed_in": "r²SCAN", "before_relaxation": {"source": "a calculated one from the Alexandria database", "space_group": "Immm", "cell": {"a": 2.98, "b": 3.337, "c": 16.138}, "sites": [["Ag", "4i", 0, 0, 0.1916], ["Zn", "2a", 0, 0, 0], ["Zn", "4i", 0, 0, 0.4066]]}}, "values": {"formation_energy_eV_per_atom": -0.004, "energy_above_hull_meV_per_atom": 46, "cohesive_energy_eV_per_atom": 2.03, "band_gap_eV": 0.0, "states_at_fermi_level_per_eV_per_atom": 0.27, "unenhanced_sommerfeld_coefficient_mJ_per_K2_per_mol_of_atoms": 0.64, "density_g_per_cm3": 8.87, "volume_Å3_per_atom": 15.43, "magnetic_order": "none", "dimensions_of_bonding": 3, "is_polar": false, "nearest_neighbours_Å": {"Ag–Zn": 2.72, "Zn–Zn": 2.72}, "neighbours": {"Ag": "6 Zn (4 at 2.72, 1 at 2.74 and 1 at 3.01 Å) and 6 Ag (4 at 2.87 and 2 at 2.97 Å) [cuboctahedron]", "Zn1": "10 Zn (8 at 2.72 and 2 at 2.97 Å) and 2 Ag at 2.74 Å [cuboctahedron]", "Zn2": "7 Zn (4 at 2.72, 1 at 2.74 and 2 at 2.97 Å) and 5 Ag (4 at 2.72 and 1 at 3.01 Å) [cuboctahedron]"}, "lowest_mixture_of_other_formulas": [{"formula": "Ag6Zn7", "space_group": "R-3m", "share_of_atoms": 0.52, "formation_energy_eV_per_atom": -0.052, "structure_is_from": "Alexandria"}, {"formula": "AgZn2", "space_group": "Fd-3m", "share_of_atoms": 0.48, "formation_energy_eV_per_atom": -0.048, "structure_is_by_analogy": true}], "energy_above_that_mixture_meV_per_atom": 46}, "notes_on_the_results": {"notes": ["Without a learned potential's first steps, DFT ends in a similar structure, which isn't clearly lower.", "Another structure of this formula, one from Alexandria in space group C2/m, lies 14 meV per atom below the crystal. That structure has a formation energy of −0.018 eV per atom and 15.3 Å³ per atom, and is listed with 5 atoms in its primitive cell. On its own mesh of k-points, that structure's gap is zero in r²SCAN.", "No lower state came from starting with parallel spins."]}, "run_times": {"relaxation_and_ground_state": ["The learned potential PET-MAD, first guess at the structure, which DFT may not use (5 atoms): 10 s on 4 vCPUs (AMD EPYC).", "r²SCAN single point, 10 runs (5 atoms): from 8 s (147 k-points, spin-polarised) to 18 s (1,280 k-points) on 4 vCPUs (Intel Xeon), summing to 1.9 min.", "r²SCAN relaxation, 7 runs (5 atoms): from 12 s (243 k-points, 9 steps) to 43 s (512 k-points, 9 steps) on 4 vCPUs (Intel Xeon), summing to 2.4 min.", "r²SCAN relaxation, 3 runs (5 atoms): from 10 s (1,280 k-points, 8 steps) to 16 s (1,296 k-points, 5 steps) on 16 vCPUs (Intel Xeon), summing to 39 s.", "r²SCAN single point with band energies (5 atoms, 560 k-points, bands at 535 k-points): 7 s on 16 vCPUs (Intel Xeon).", "Together these used 30 vCPU-minutes."]}}